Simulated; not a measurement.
{"property": "core-level binding energies and their shifts (XPS)", "surface": "hydroxylated MgO(111), with 13.1 bridging OH per nm²", "species": "AlCl3 (aluminium trichloride), adsorbed whole. Its Al is bonded to 3 O of the surface. It accepts 3 hydrogen bonds.", "structure_from": "r²SCAN+rVV10 in our DFT code relaxed it, after a search with a learned potential. It's the lowest structure found in which the adsorbate stays whole, and its reactions, which may lead lower, weren't searched for. In that functional it lies at -2.94 eV from the clean slab and the free adsorbate.", "series": ["Core levels after adsorption of the methylaluminium chlorides on hydroxylated MgO(111), with 13.1 bridging OH per nm², changing the number of Cl", "Core levels after adsorption of compounds of Al on hydroxylated MgO(111), with 13.1 bridging OH per nm², changing the ligands", "Core levels after adsorption of AlCl3 on hydroxylated crystalline oxides, changing the oxide"], "slab": "The slab was cut from the bulk crystal, with 3 layers of Mg, of which the lowest is held. Both its outer planes are of OH. Here its cell has 24 H, 48 O, 36 Mg, Al and 3 Cl in all, on 0.91 nm², which makes 1.09 of the added species per nm².", "definition": "A binding energy is the energy that takes one electron out of that atom's core shell, with the other electrons relaxed and the nuclei held, as in the main line of an X-ray photoelectron spectrum (XPS). It counts from the clean face's vacuum level, with the substrate's own lines held where they are on the clean face, as spectra are aligned in practice. A measured spectrum counts from the sample's Fermi level, and so lies several eV lower, so it's the distances between the lines here, the substrate's included, that compare with one. A shift is this line less the other, so that a positive one is a higher binding energy. Its initial-state part is the change in the depth of the shell's Kohn–Sham level without a hole, and its final-state part is the rest, which is negative where the hole is better screened. Satellites, multiplets and vibrations are left out.", "method": "Plane-wave PAW DFT in VASP 6.6.1, in r²SCAN, HSE06 and PBEsol, all on that one structure, with a cutoff of 450 eV, real-space projectors, Gaussian smearing of 0.05 eV, the Γ point, and the Coulomb kernel cut off across the vacuum. The PAW files are H, O, Mg_GW, Al_GW and Cl_GW. Each energy is the difference of two self-consistent total energies, with and without the hole (ΔSCF). The hole is spherical and has no spin, and the rest of the core is frozen. The runs have no spin. The electron leaves the slab. Our own classical correction turns the thin slab, with a hole in every cell, into a thick solid with one hole. It treats the hole as a charge in a layered dielectric (after Komsa and Pasquarello, Phys. Rev. Lett. 110, 095505, 2013), whose permittivity is the slab's own answer to a field in r²SCAN. With a hole the bands' fillings are held, with few or no empty bands, so VASP's warnings of too few bands and of their order are expected. The energy is minimised until a step gains under 3 meV, or for at most 16 steps (twice, if those still gain over 30), in PBEsol from the ground state's orbitals, and then in each other functional from the last one's. That aims at the state which grows out of the ground state, though where the hole pulls an empty level down, electrons can drift into it. Charges are Bader's, from critic2, and count the hole's own. They're only a rough guide to a shift, since a hole makes its atom's basin swell, and the border between two atoms of one element moves easily. So a species' gain of Bader electrons overstates what the hole draws from the slab, most of all where its atom is bonded to the surface. A bond here is a distance within about 0.4 Å of the sum of two covalent radii.", "scale": "The calculation gives only differences, so each functional is made to match one measured line of each element, which no shift depends on: Al 2p3/2 at 72.7 eV from the Fermi level in aluminium (as given by Preobrajenski et al., 2021), with HSE06 made to match r²SCAN on AlCl3 gas instead; Cl 2p3/2 at 207.39 eV in HCl gas (as given by Beach, 1985); O 1s at 539.9 eV in H2O gas (as given by Ozaki et al., 2016); Mg 2p3/2 at 49.5 eV from the Fermi level in magnesium (as given by the X-Ray Data Booklet), with HSE06 made to match r²SCAN on MgCp2 gas instead. ", "known_errors": "Our lab check was on OH, water and small molecules on oxides, half of them on TiO₂. r²SCAN missed 14 measured shifts between two lines of one element in one sample by 0.30 eV on average, or 11% of their mean size (HSE06 by 0.31 eV and PBEsol by 0.29 eV), and by 1.1 at most, and had the right sign in 14 of the 14 of 0.2 eV or more. It missed 4 distances between lines of unlike elements by 0.34 eV on average, or 0.16% (HSE06 by 0.26 eV and PBEsol by 0.53 eV), and by 0.5 at most. That met our own marks. It had no case like this one, with such a species on this sort of substrate, so these values' errors may be larger. The scale of Al and Mg is set in a metallic crystal, and carries over to other materials less well. On such scales r²SCAN's binding energies of gases were off from measurements by -0.1 to +0.1 eV for Sn, -1.2 to -0.3 eV for Ti, -1.1 to -0.3 eV for Cr, +0.3 to +0.4 eV for Fe and +0.2 to +0.9 eV for Co (at most 0.3%), and no other element was tested. A distance between such a line and another element's has that error too, and shifts between like compounds should be surer. On the molecules by which we chose the PAW files, r²SCAN's shifts differed on average from those of all-electron PySCF, whose whole core relaxes, by 0.15 eV for Al (6%; 6 molecules; 0.09 eV in the final-state part alone), 0.09 eV for Cl (3%; 7 molecules; 0.03 eV in the final-state part alone), 0.03 eV for O (2%; 8 molecules; 0.05 eV in the final-state part alone) and 0.29 eV for Mg (12%; 4 molecules; 0.07 eV in the final-state part alone). In tests on a few insulators and semiconductors, a line moved by 0.03 eV on average and 0.16 at most with the holes twice as far apart, at the same coverage (21 holes, in PBEsol); by 0.03 eV on average and 0.10 at most with a thicker slab (9 holes, in PBEsol); by 0.01 eV on average and 0.08 at most with a finer k-mesh (15 holes, in PBEsol); by 0.03 eV on average and 0.13 at most with a cutoff of 600 eV and exact projectors (9 holes, in r²SCAN). Between our thin slabs of one compound, the distance of the substrate's own lines from each other varies by up to about 0.4 eV (0.7 in SrTiO₃). No shift of a surface species from a free molecule was checked against measurements, and such a one also has the error of the face's vacuum level. The lines are for this coverage, and include the field of the species in the other cells. In three PBEsol tests outside metals, a quarter of the coverage moved a line by 0.14 to 0.37 eV, or 14 to 27% of the species' change to the vacuum level. A line also depends on its structure: bonds 0.02 Å shorter moved one molecule's Hf 4f by 0.22 eV.", "substrate": {"about": "Its own lines are of a hole on one atom near the clean slab's middle, which is only 3 Å under its outermost atoms, moved by their initial-state shifts to the mean of that element's atoms there.", "binding_energy_eV": {"Mg 2p3/2": {"r²SCAN": 51.51, "HSE06": 51.55, "PBEsol": 51.35}, "O 1s": {"r²SCAN": 532.23, "HSE06": 532.09, "PBEsol": 532.36}}, "electronic_permittivity_in_the_slab's_middle_in_r²SCAN": 2.9, "change_of_the_vacuum_level_from_the_clean_face's_in_r²SCAN_eV": 3.92}, "lines": [{"line": "Al 2p3/2", "atom": "Al1", "which_is": "Al in AlCl3, bonded to 3 Cl, and to 3 O of the surface", "atoms_like_it_with_itself": 1, "bond_lengths_ang": {"Cl": [2.27, 2.27, 2.27], "surface O": [2.0, 2.0, 2.0]}, "height_over_the_clean_face's_outermost_heavy_atom_ang": 1.4, "binding_energy_eV": {"r²SCAN": 77.27, "HSE06": 77.15, "PBEsol": 77.0}, "shifts": [{"from": "free AlCl3's Al bonded to 3 Cl", "eV": {"r²SCAN": -5.37, "HSE06": -5.48, "PBEsol": -5.41}, "initial-state_part_in_r²SCAN_eV": -4.25, "final-state_part_in_r²SCAN_eV": -1.12}], "in_r²SCAN": {"bader_charge_without_and_with_the_hole_e": [2.46, 2.67], "species'_gain_of_bader_electrons_with_the_hole": 0.3, "correction_for_the_hole's_images_already_included_eV": 3.37}}, {"line": "Cl 2p3/2", "atom": "Cl2", "which_is": "Cl in AlCl3, bonded to Al", "atoms_like_it_with_itself": 3, "bond_lengths_ang": {"Al": [2.27]}, "hydrogen_bonds": ["accepted from O, 2.17 Å from the H"], "height_over_the_clean_face's_outermost_heavy_atom_ang": 2.6, "binding_energy_eV": {"r²SCAN": 200.51, "HSE06": 200.42, "PBEsol": 200.63}, "shifts": [{"from": "free AlCl3's Cl bonded to Al", "eV": {"r²SCAN": -5.92, "HSE06": -6.01, "PBEsol": -5.81}, "initial-state_part_in_r²SCAN_eV": -4.78, "final-state_part_in_r²SCAN_eV": -1.14}], "in_r²SCAN": {"bader_charge_without_and_with_the_hole_e": [-0.81, 0.0], "species'_gain_of_bader_electrons_with_the_hole": 0.14, "correction_for_the_hole's_images_already_included_eV": 3.47}}, {"line": "O 1s", "atom": "O3", "which_is": "surface O bonded to H and 3 Mg, and to Al of the species", "atoms_like_it_with_itself": 3, "bond_lengths_ang": {"H": [0.97], "Mg": [2.08, 2.1, 2.29], "species Al": [2.0]}, "height_over_the_clean_face's_outermost_heavy_atom_ang": 0.2, "binding_energy_eV": {"r²SCAN": 534.65, "HSE06": 534.52, "PBEsol": 534.61}, "shifts": [{"from": "the substrate's own line", "eV": {"r²SCAN": 2.42, "HSE06": 2.44, "PBEsol": 2.25}, "initial-state_part_in_r²SCAN_eV": 1.84, "final-state_part_in_r²SCAN_eV": 0.58}], "in_r²SCAN": {"bader_charge_without_and_with_the_hole_e": [-1.53, -0.94], "correction_for_the_hole's_images_already_included_eV": 3.21}}], "agreement_of_the_functionals": {"shifts_whose_sign_they_agree_on": 3, "shifts_whose_sign_they_disagree_on": 0, "their_mean_span": "0.16 eV, or 4% of the shifts' mean size"}, "clean_face's_top_atoms'_binding_energies_in_r²SCAN_eV": ["O bonded to H and 3 Mg, 0.0 Å deep: 534.41", "O bonded to 6 Mg, 2.3 Å deep: 532.23"], "structure": {"about": "In Å, with z along the outward normal. The atoms with lines are numbered, and the rest of the species and the slab's nearest atoms follow.", "cell_ang": [[10.276, 0.0, 0.0], [-5.138, 8.899, 0.0], [0.0, 0.0, 21.0]], "atoms": ["Al1 0.00 0.00 0.00", "Cl2 -0.80 -1.77 1.19", "O3 0.75 -1.34 -1.28", "Cl -1.13 1.57 1.19", "Cl 1.93 0.19 1.19", "H 0.85 -2.02 -0.60", "O -1.53 0.02 -1.28", "O 0.79 1.32 -1.28", "Mg -0.89 -1.52 -2.54", "Mg 1.76 -0.01 -2.54", "H -1.61 2.79 -0.54", "H 3.23 0.00 -0.54", "H -1.61 -2.79 -0.54", "H -2.18 0.27 -0.60", "H 1.33 1.75 -0.60", "Mg 1.72 -2.97 -2.55", "O 0.00 0.00 -3.67", "O -1.72 -2.97 -1.48", "O 3.43 0.00 -1.48", "O 0.01 -2.96 -3.73", "O 2.56 -1.49 -3.73", "O 0.85 -4.39 -1.43", "O -1.71 2.97 -1.48", "O 3.38 -2.93 -1.45", "Mg -0.87 1.54 -2.54", "H 3.38 -2.93 -0.49", "H 0.88 -4.45 -0.48", "H 3.41 2.98 -0.48", "H -4.29 1.46 -0.48"]}, "run_times": ["the ground state of a slab in VASP, in PBEsol and then r²SCAN and then HSE06, with its answer to a field (112 atoms): 561 s on 16 vCPUs (AMD EPYC).", "a core hole of a slab in VASP, in PBEsol and then r²SCAN and then HSE06, 3 runs (112 atoms): 240 to 358 s each on 16 vCPUs (AMD EPYC, Intel Xeon)."]}